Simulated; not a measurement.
{"formula": "LiPaO3", "space_group": "Pnma", "property": "effective masses", "method": {"name": "r²SCAN without spin–orbit coupling or phonons, as the bare bands' conductivity masses, averaged over each edge's carriers at 300 K", "program": "The DFT code and BoltzTraP2 26.3.1"}, "notes": ["A carrier's mass is the harmonic mean over directions.", "The distance to the next band is the least at one k-point, among the states within 0.1 eV of the edge.", "In reality an actinide's 5f bands are much changed by spin–orbit coupling and by correlation, which are left out, so the figures for any edge that is made of them are only a rough guide.", "Coordinates of k are in the reciprocal axes of the conventional cell.", "The remaining notes are on the crystal's structure and ground state.", "Few compounds of Pa have been made, so a missing competing phase is likelier than usual.", "Where empty 5f levels set the gap, that in r²SCAN can be far narrower than a hybrid functional's, and we haven't tested it against measurement.", "With spin–orbit coupling a gap in r²SCAN is usually too narrow, so it needn't be nearer the real one than the gap without."], "caution": "Some of these results are doubtful; see the notes after them.", "values": {"electron_mass_mₑ": 9.6, "electron_masses_by_direction_mₑ": {"along b": 8.2, "along c": 8.6, "along a": 14}, "electron_density_of_states_mass_mₑ": 18, "effective_density_of_conduction_states_at_300_K_per_cm3": 2e+21, "conduction_bottom_at": "near k = (0, 0, 0.32)", "distance_to_the_next_conduction_band_eV": 0.0, "hole_mass_mₑ": 1.0, "hole_masses_by_direction_mₑ": {"along b": 0.49, "along c": 1.8, "along a": 3.0}, "hole_density_of_states_mass_mₑ": 1.3, "effective_density_of_valence_states_at_300_K_per_cm3": 3.7e+19, "valence_top_at": "Γ", "distance_to_the_next_valence_band_eV": 0.17}, "structure": {"cell": {"a": 5.745, "b": 7.362, "c": 5.175}, "sites": [["Li", "4a", 0, 0, 0], ["Pa", "4c", 0.0958, 0.25, 0.4734], ["O", "4c", 0.4395, 0.25, 0.6428], ["O", "8d", 0.1688, 0.5686, 0.6768]], "relaxed_in": "r²SCAN", "starting_structure": "a calculated one from the Alexandria database"}, "ground_state": {"method": "r²SCAN", "program": "dft", "energy_above_hull_meV_per_atom": 55, "magnetic_order": "none"}, "notes_on_the_results": {"notes": ["HSE06 puts the conduction bottom at Γ, so the electrons' masses may differ from these.", "With spin–orbit coupling the valence top is at a point near k = (0, 0.5, 0.08), so the holes' masses may differ from these.", "The remaining notes are on the crystal's structure and ground state.", "The crystal lies 55 meV per atom above another structure of this formula, one from our own calculations in space group Cmcm."], "on_the_method": {"known_error": "We have no test on bands as narrow as its electrons', whose masses depend strongly on the functional, and whose real carriers often hop as small polarons."}}, "run_times": {"this_property": ["r²SCAN single point with band energies, 6 runs (20 atoms, 54 k-points): from 7 s (bands at 54 k-points) to 26 s (bands at 320 k-points) on 16 vCPUs (Intel Xeon), summing to 90 s.", "r²SCAN single point with band energies (20 atoms, 54 k-points, bands at 1 k-point): 14 s on 4 vCPUs (Intel Xeon).", "BoltzTraP2, band interpolation and Boltzmann transport (20 atoms, 17 bands, 656 irreducible k-points): 28 s on 4 vCPUs (Intel Xeon).", "Together these used 27 vCPU-minutes."]}}